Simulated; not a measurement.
{"material": "amorphous SiO₂/largely crystalline HfO₂ with an oxide layer of 75% Sr and 25% Mg", "family": "dipole layers between amorphous silica and largely crystalline hafnia", "design": {"dopant": "Mg", "codopant": "Sr", "share": 75}, "added_cations_1e14_per_cm2": {"Mg": 1.81, "Sr": 5.44}, "method": "Learned potentials made this structure. NEP89 quenched the two films, and PET-MAD relaxed them, and then, with every mass set to 25 u, melted the middle of the stack at 5000 K, held it at 3200 K for 4.5 ps, cooled it to 1400 K in 9 ps and then to 100 K, and relaxed it. r²SCAN at 500 eV (PAW, Γ point, dipole correction) then relaxed it for up to 12 steps, towards 0.12 eV/Å. Atoms tagged 0 stayed where the potentials put them, and those tagged 2 moved as one body. The undoped stacks' and crystalline oxides' values were calculated beforehand in the DFT code, with the same PAW files. A threshold shift is the vacuum step of a blank, which is the same stack with a layer of HfO₂, less this stack's.", "check_against_measurements": "This method missed its check: for six elements, differences between mean shifts were 0.32 V off, where 0.25 was allowed and predicting no change gives 0.44. That supports a large change's direction, and not its size. The other quantities are unchecked. Measured with Sr alone, in other stacks: the most negative of five caps of unknown dose (Kirsch et al., Applied Physics Letters, 2008), whose shifts were 0.25 to 0.6 V in size (Sivasubramani et al., VLSI Symposium 2007).", "limits": "There is no silicon channel, gate metal or fixed charge, and the layer was put at the interface by hand. The potentials have no explicit long-range electrostatics. PET-MAD's energies favour large dipoles more than r²SCAN's do, so it probably exaggerates differences between layers. The slab's free faces can set its gap. The melt's height is fixed by an assumed volume for each oxide, which the added thickness mostly repeats.", "note": "This is one small glass. Its step scatters from glass to glass by 0.6 to 1.2 V, depending on the layer, so only the mean of many is a prediction. A state's shares are as the DFT code divides it among the atoms, and another division would give other shares.", "zero_of_the_shifts": "The blank only adds HfO₂ to HfO₂, which should shift nothing, yet its vacuum step lies 0.26 ± 0.05 V from that of the stack with no layer, for an unknown cause. So the zero of these shifts is unsure by about that much, and those from the blank were mostly more negative than the measured ones.", "threshold_shift_of_all_cells_V": {"mean": -1.016, "standard_error": 0.078, "cells": 127, "mean_from_the_stack_with_no_layer": -0.744}, "r2SCAN": {"vacuum_step_hafnia_less_silica_eV": 0.119, "slab_gap_eV": 3.574, "highest_filled_state_shares": {"O": 0.96, "Si": 0.0, "Hf": 0.04, "Sr": 0.0, "Mg": 0.0}, "lowest_empty_state_shares": {"O": 0.63, "Si": 0.14, "Hf": 0.06, "Sr": 0.13, "Mg": 0.05}, "threshold_shift_V": -1.678, "largest_force_left_eV_per_angstrom": 0.099, "dopants": {"Mg": {"effective_coordination_number": 3.67, "oxygen_bond_angstrom": 1.956, "share_of_its_oxygens_on_Si": 0.29, "share_of_its_oxygens_on_Hf": 0.71}, "Sr": {"effective_coordination_number": 5.29, "oxygen_bond_angstrom": 2.548, "share_of_its_oxygens_on_Si": 0.35, "share_of_its_oxygens_on_Hf": 0.65}}, "Si_O_Si_bridges": 45, "oxygens_on_one_Si": 6, "O_O_bonds": 0}, "structure_from_the_learned_potentials": {"cell_angstrom": [10.5, 10.5, 29.0], "elements": "O O Si O O O O Si Si O O Si O O O Si O O Si Si Si O O Si O O O Si O O Si Si O O O O O Si Si O O O Si Si O O Si O O Si O O O O O O O O O Si O Si Si O O O O Si Si O O Si O Hf O Hf O Hf Hf O O Hf Hf O O O O Hf O O O O O O O Hf O Hf O Hf O Hf O O Hf O O Hf O O O Hf O Hf O O O O O Hf O O O Hf O O O O Hf Hf O Hf Hf Hf O O O Hf O O O O O Hf Sr O O O Sr Sr Mg Mg O Sr O Sr O O O Sr", "tags": "0111010001010011100100100000110011000100101011101110101000011010111101111122111211212222112221121111121221112222222211111211121212211212222112221111111111111111", "positions_angstrom": [[2.293, 9.936, 7.264], [8.688, 2.544, 12.024], [4.232, 7.827, 11.438], [2.865, 5.168, 11.093], [10.026, 10.475, 7.469], [9.541, 6.491, 12.566], [7.614, 9.796, 6.161], [3.198, 8.731, 6.67], [0.568, 2.601, 8.737], [3.917, 1.363, 12.807], [9.346, 1.275, 5.372], [3.87, 0.159, 11.659], [1.461, 1.271, 8.745], [9.196, 4.045, 5.504], [6.147, 2.619, 12.442], [6.257, 6.284, 9.884], [7.647, 0.626, 10.347], [6.15, 9.936, 8.316], [1.002, 10.329, 8.164], [7.549, 3.196, 13.059], [3.392, 6.002, 7.546], [3.493, 7.612, 7.823], [6.997, 7.339, 13.1], [0.441, 7.893, 5.87], [5.853, 1.203, 6.354], [0.282, 7.858, 7.511], [1.754, 5.787, 7.613], [6.083, 5.442, 6.812], [5.408, 7.612, 10.369], [4.97, 0.36, 10.51], [0.398, 6.431, 8.322], [9.341, 2.633, 6.293], [7.675, 6.338, 10.658], [4.038, 2.935, 10.747], [2.081, 8.043, 5.598], [0.166, 2.857, 7.195], [4.703, 9.292, 6.188], [3.948, 4.42, 10.085], [6.062, 10.117, 6.7], [10.09, 9.16, 5.288], [3.981, 4.014, 13.178], [6.029, 2.026, 8.815], [3.22, 5.386, 12.679], [9.2, 10.286, 6.064], [0.93, 9.321, 9.419], [1.214, 3.82, 9.502], [0.934, 10.308, 12.059], [9.614, 5.577, 7.726], [10.112, 0.489, 11.452], [4.583, 2.792, 12.283], [9.652, 2.282, 9.611], [6.267, 6.156, 8.255], [2.847, 7.811, 10.606], [4.55, 5.86, 6.345], [2.315, 0.185, 11.237], [10.116, 6.56, 5.358], [7.469, 5.895, 6.038], [5.995, 3.833, 6.816], [8.076, 2.392, 7.273], [6.235, 0.573, 9.513], [4.278, 9.211, 12.298], [9.087, 5.544, 6.149], [8.979, 1.465, 10.817], [3.85, 4.76, 8.516], [0.733, 8.672, 11.825], [6.493, 7.554, 16.528], [5.413, 5.029, 10.489], [1.284, 8.138, 10.406], [6.465, 2.39, 7.298], [7.749, 2.836, 14.594], [0.526, 6.759, 9.904], [7.975, 6.317, 12.331], [6.376, 9.393, 20.016], [9.846, 7.123, 17.27], [4.666, 0.36, 21.702], [8.158, 1.622, 23.281], [1.484, 0.232, 17.806], [1.101, 4.607, 19.305], [2.308, 2.057, 17.304], [6.404, 2.773, 23.71], [1.084, 7.181, 16.393], [7.703, 9.304, 16.218], [9.904, 4.207, 22.179], [1.274, 2.314, 15.592], [4.666, 5.61, 21.697], [9.911, 0.331, 23.655], [1.155, 0.365, 21.698], [4.66, 6.869, 23.278], [6.695, 1.394, 19.436], [0.445, 6.473, 18.831], [9.914, 8.023, 23.708], [8.162, 8.338, 21.895], [4.663, 8.336, 21.89], [9.409, 1.519, 19.269], [1.673, 4.188, 17.431], [4.659, 1.622, 23.281], [9.353, 8.491, 15.687], [4.815, 5.108, 19.395], [7.664, 3.569, 17.606], [8.179, 10.392, 19.264], [6.124, 9.552, 15.001], [1.156, 1.622, 23.28], [3.662, 1.101, 15.862], [1.155, 3.089, 21.888], [1.158, 6.873, 23.275], [2.894, 10.018, 20.032], [4.97, 4.479, 17.5], [8.027, 3.067, 19.501], [6.415, 0.332, 23.653], [4.658, 3.084, 21.886], [2.908, 5.58, 23.64], [9.911, 9.459, 22.182], [8.154, 5.615, 21.698], [2.907, 4.203, 22.176], [8.156, 3.088, 21.89], [1.15, 5.613, 21.695], [4.075, 1.861, 18.428], [2.986, 4.53, 20.028], [8.159, 8.544, 18.16], [5.578, 7.499, 14.57], [4.266, 7.022, 18.885], [2.908, 8.02, 23.706], [5.647, 5.606, 15.173], [4.73, 0.423, 19.536], [1.417, 2.462, 19.191], [6.409, 5.58, 23.654], [8.83, 5.659, 16.476], [6.408, 8.022, 23.712], [6.003, 7.992, 18.568], [6.414, 9.455, 22.184], [8.166, 0.364, 21.7], [0.847, 0.652, 19.64], [6.788, 5.358, 16.84], [6.407, 4.207, 22.181], [9.75, 4.093, 19.996], [9.906, 2.774, 23.708], [2.908, 0.33, 23.649], [8.16, 6.87, 23.282], [2.907, 2.771, 23.706], [6.346, 4.019, 20.127], [9.969, 9.63, 20.0], [1.161, 8.339, 21.884], [9.905, 5.581, 23.65], [2.912, 9.455, 22.181], [2.264, 8.292, 18.392], [6.692, 6.122, 18.708], [7.618, 4.774, 12.761], [4.918, 9.652, 17.866], [0.177, 4.645, 11.451], [0.54, 7.774, 14.116], [4.344, 9.787, 15.949], [2.345, 1.241, 14.446], [3.811, 7.995, 15.34], [3.018, 5.606, 15.985], [1.189, 10.456, 13.61], [9.643, 3.255, 16.064], [4.244, 6.706, 12.668], [1.929, 5.646, 13.543], [7.896, 0.464, 17.221], [5.936, 2.025, 16.683]]}, "structure_after_r2SCAN": {"cell_angstrom": [10.5, 10.5, 29.0], "elements": "O O Si O O O O Si Si O O Si O O O Si O O Si Si Si O O Si O O O Si O O Si Si O O O O O Si Si O O O Si Si O O Si O O Si O O O O O O O O O Si O Si Si O O O O Si Si O O Si O Hf O Hf O Hf Hf O O Hf Hf O O O O Hf O O O O O O O Hf O Hf O Hf O Hf O O Hf O O Hf O O O Hf O Hf O O O O O Hf O O O Hf O O O O Hf Hf O Hf Hf Hf O O O Hf O O O O O Hf Sr O O O Sr Sr Mg Mg O Sr O Sr O O O Sr", "tags": "0111010001010011100100100000110011000100101011101110101000011010111101111122111211212222112221121111121221112222222211111211121212211212222112221111111111111111", "positions_angstrom": [[2.293, 9.936, 7.264], [8.689, 2.536, 11.972], [4.204, 7.801, 11.423], [2.866, 5.142, 11.047], [10.026, 10.475, 7.469], [9.522, 6.533, 12.573], [7.614, 9.796, 6.161], [3.198, 8.731, 6.67], [0.568, 2.601, 8.737], [3.926, 1.338, 12.788], [9.346, 1.275, 5.372], [3.862, 0.137, 11.644], [1.461, 1.271, 8.745], [9.196, 4.045, 5.504], [6.149, 2.615, 12.442], [6.263, 6.284, 9.887], [7.644, 0.601, 10.341], [6.15, 9.936, 8.316], [1.002, 10.329, 8.164], [7.57, 3.185, 13.029], [3.392, 6.002, 7.546], [3.493, 7.612, 7.823], [6.917, 7.277, 13.07], [0.441, 7.893, 5.87], [5.853, 1.203, 6.354], [0.282, 7.858, 7.511], [1.754, 5.787, 7.613], [6.083, 5.442, 6.812], [5.385, 7.591, 10.36], [4.966, 0.345, 10.499], [0.398, 6.431, 8.322], [9.341, 2.633, 6.293], [7.684, 6.356, 10.642], [4.06, 2.915, 10.726], [2.081, 8.043, 5.598], [0.166, 2.857, 7.195], [4.703, 9.292, 6.188], [3.976, 4.405, 10.079], [6.062, 10.117, 6.7], [10.09, 9.16, 5.288], [3.946, 3.982, 13.147], [6.029, 2.026, 8.815], [3.18, 5.344, 12.637], [9.2, 10.286, 6.064], [0.923, 9.317, 9.41], [1.14, 3.844, 9.514], [0.938, 10.28, 12.06], [9.614, 5.577, 7.726], [10.112, 0.467, 11.468], [4.586, 2.768, 12.269], [9.652, 2.202, 9.566], [6.267, 6.156, 8.255], [2.828, 7.785, 10.572], [4.55, 5.86, 6.345], [2.307, 0.177, 11.222], [10.116, 6.56, 5.358], [7.469, 5.895, 6.038], [5.995, 3.833, 6.816], [8.076, 2.392, 7.273], [6.234, 0.57, 9.516], [4.243, 9.185, 12.274], [9.087, 5.544, 6.149], [8.987, 1.432, 10.8], [3.85, 4.76, 8.516], [0.733, 8.65, 11.822], [6.448, 7.356, 16.519], [5.44, 5.009, 10.477], [1.268, 8.13, 10.399], [6.465, 2.39, 7.298], [7.802, 2.813, 14.551], [0.501, 6.757, 9.9], [7.965, 6.321, 12.318], [6.318, 9.148, 19.997], [9.798, 6.937, 17.279], [4.609, 0.101, 21.673], [8.101, 1.363, 23.252], [1.45, 0.058, 17.766], [1.042, 4.415, 19.332], [2.279, 1.897, 17.323], [6.347, 2.514, 23.681], [1.046, 6.992, 16.399], [7.674, 9.11, 16.223], [9.847, 3.948, 22.15], [1.32, 2.263, 15.571], [4.608, 5.351, 21.667], [9.854, 0.072, 23.626], [1.098, 0.106, 21.668], [4.603, 6.61, 23.249], [6.633, 1.164, 19.429], [0.382, 6.284, 18.836], [9.857, 7.764, 23.679], [8.104, 8.079, 21.866], [4.606, 8.078, 21.86], [9.348, 1.29, 19.275], [1.647, 4.041, 17.463], [4.602, 1.363, 23.252], [9.335, 8.322, 15.685], [4.751, 4.868, 19.366], [7.625, 3.361, 17.597], [8.133, 10.16, 19.277], [6.078, 9.382, 15.026], [1.099, 1.364, 23.251], [3.655, 0.941, 15.869], [1.098, 2.83, 21.859], [1.1, 6.614, 23.246], [2.832, 9.795, 20.004], [4.928, 4.236, 17.461], [7.977, 2.84, 19.498], [6.358, 0.073, 23.624], [4.601, 2.825, 21.857], [2.851, 5.321, 23.611], [9.854, 9.2, 22.152], [8.097, 5.356, 21.668], [2.85, 3.944, 22.147], [8.099, 2.829, 21.861], [1.093, 5.354, 21.666], [4.018, 1.656, 18.458], [2.941, 4.278, 20.009], [8.114, 8.322, 18.144], [5.538, 7.344, 14.585], [4.197, 6.786, 18.824], [2.851, 7.761, 23.677], [5.61, 5.44, 15.145], [4.678, 0.194, 19.531], [1.316, 2.268, 19.162], [6.352, 5.321, 23.625], [8.793, 5.473, 16.492], [6.351, 7.763, 23.682], [5.936, 7.766, 18.541], [6.357, 9.196, 22.155], [8.109, 0.106, 21.67], [0.8, 0.438, 19.614], [6.746, 5.144, 16.826], [6.35, 3.948, 22.151], [9.685, 3.872, 19.967], [9.849, 2.515, 23.679], [2.851, 0.072, 23.619], [8.103, 6.611, 23.253], [2.85, 2.512, 23.677], [6.284, 3.788, 20.092], [9.937, 9.394, 19.955], [1.104, 8.081, 21.855], [9.848, 5.322, 23.621], [2.854, 9.196, 22.152], [2.192, 8.068, 18.415], [6.618, 5.896, 18.682], [7.664, 4.753, 12.698], [4.864, 9.442, 17.851], [0.14, 4.657, 11.521], [0.598, 7.759, 14.164], [4.284, 9.611, 15.944], [2.385, 1.18, 14.448], [3.743, 7.829, 15.27], [2.967, 5.406, 15.976], [1.219, 10.411, 13.608], [9.637, 3.096, 16.118], [4.19, 6.666, 12.635], [1.861, 5.569, 13.469], [7.853, 0.258, 17.232], [5.894, 1.805, 16.756]]}, "run_times": ["melt and quench of 2 cells with the learned potential PET-MAD, 64 runs (160 atoms): 2,063 to 6,401 s each on 4 vCPUs (AMD EPYC, Intel Xeon).", "r²SCAN relaxation, 127 runs (160 atoms): 87 to 799 s each on 16 vCPUs (AMD EPYC, Intel Xeon).", "HSE06 single point, 4 runs (160 atoms): 402 to 529 s each on 16 vCPUs (AMD EPYC)."]}